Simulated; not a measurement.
{"formula": "Sc8TiGa2", "space_group": "C2/m", "property": "relaxed structure and formation energy", "method": {"name": "r²SCAN", "program": "dft", "known_error": "On alloys and other crystals with few anions or none in our tests, it missed measured formation enthalpies by 0.05 eV per atom and volumes by 1.5% on average. Its competing phases and elements may have used any of our builds. Put on one zero, their energies agreed within 0.13 meV per atom in nine of ten, but about one magnetic run in fifty ended in another state."}, "notes": ["A learned potential took the relaxation's first steps, and DFT finished it. No distortion of lower symmetry was looked for, except any that an order of spins or orbitals brings, so the crystal may be unstable against one.", "The hull is built from a list of measured and predicted phases of these elements, in the same method. Most of those were relaxed by a learned potential and then loosely by DFT, which in a few left the potential's cell as it was.", "In our tests the cohesive energies of 22 transition metals missed by 0.4 eV per atom on average, and a compound carries its elements' errors in proportion.", "The states at the Fermi level are averaged over about 0.1 eV.", "A label such as Sc1 counts that element's sites, in the structure's order.", "The formation energy is relative to hcp Sc (ferromagnetic in r²SCAN, unlike the real metal; the moments lower that metal by about 40 meV per Sc atom), ω-Ti (lower in r²SCAN than its usual form) and α-Ga.", "Our list of phases has no other structure of this formula, so none was compared.", "r²SCAN can give a metal moments that are too large, or that the real one lacks, and can choose the wrong order."], "values": {"formation_energy_eV_per_atom": -0.21, "energy_above_hull_meV_per_atom": 87, "cohesive_energy_eV_per_atom": 4.08, "band_gap_eV": 0.0, "states_at_fermi_level_per_eV_per_atom": 0.87, "unenhanced_sommerfeld_coefficient_mJ_per_K2_per_mol_of_atoms": 2.05, "density_g_per_cm3": 3.77, "volume_Å3_per_atom": 21.93, "magnetic_order": "antiferromagnetic", "kind_of_order_is_decided_in_this_method": true, "net_moment_μB_per_formula_unit": 0.0, "dimensions_of_bonding": 3, "is_polar": false, "nearest_neighbours_Å": {"Sc–Ga": 2.77, "Sc–Ti": 2.9}, "neighbours": {"Sc1": "3 Ga (2 at 2.91 and 1 at 3.02 Å), 1 Ti at 3.12 Å and 9 Sc at 3.21 to 3.45 Å", "Sc2": "1 Ga at 2.77 Å, 1 Ti at 2.90 Å and 9 Sc at 2.99 to 3.51 Å", "Sc3": "3 Ga at 2.98 Å, 2 Ti at 3.13 Å and 8 Sc at 3.24 to 3.39 Å", "Sc4": "1 Ga at 2.83 Å, 10 Sc at 3.04 to 3.51 Å and 2 Ti at 3.50 Å", "Ti": "12 Sc at 2.90 to 3.50 Å", "Ga": "8 Sc at 2.77 to 3.02 Å [cube]"}, "shortest_distances_of_other_pairs_Å": {"Ga–Ga": 3.58, "Ti–Ga": 3.78}, "lowest_mixture_of_other_formulas": [{"formula": "Sc2Ga", "space_group": "P6_3/mmc", "share_of_atoms": 0.545, "formation_energy_eV_per_atom": -0.543, "structure_is_by_analogy": true}, {"formula": "Sc", "share_of_atoms": 0.364}, {"formula": "Ti", "share_of_atoms": 0.091}], "energy_above_that_mixture_meV_per_atom": 87}, "structure": {"cell": {"a": 14.83, "b": 4.795, "c": 7.632, "beta": 117.26}, "sites": [["Sc", "4i", 0.1045, 0, 0.4591], ["Sc", "4i", 0.1828, 0, 0.9511], ["Sc", "4i", 0.3531, 0, 0.794], ["Sc", "4i", 0.4446, 0, 0.27], ["Ti", "2a", 0, 0, 0], ["Ga", "4i", 0.2792, 0, 0.3597]], "relaxed_in": "r²SCAN", "before_relaxation": {"source": "a calculated one from the Alexandria database", "space_group": "C2/m", "cell": {"a": 15.082, "b": 4.671, "c": 7.408, "beta": 113.3}, "sites": [["Sc", "4i", 0.1074, 0, 0.4606], ["Sc", "4i", 0.181, 0, 0.9474], ["Sc", "4i", 0.3499, 0, 0.7865], ["Sc", "4i", 0.4507, 0, 0.258], ["Ti", "2a", 0, 0, 0], ["Ga", "4i", 0.2826, 0, 0.3509]]}}, "run_times": {"relaxation_and_ground_state": ["The learned potential PET-MAD, first guess at the structure, which DFT may not use (11 atoms): 18 s on 4 vCPUs (AMD EPYC).", "r²SCAN single point, 2 runs (11 atoms): 16 s (200 k-points, light settings) and 22 s (45 k-points, spin-polarised) on 4 vCPUs (AMD EPYC).", "r²SCAN single point, 12 runs (spin-polarised): from 15 s (11 atoms, 192 k-points, light settings) to 74 s (22 atoms, 96 k-points, light settings) on 16 vCPUs, summing to 6.7 min.", "r²SCAN relaxation, 3 runs (spin-polarised): from 32 s (11 atoms, 200 k-points, 3 steps) to 66 s (11 atoms, 160 k-points, 10 steps) on 16 vCPUs, summing to 2.4 min.", "r²SCAN single point with band energies (22 atoms, 192 k-points, bands at 153 k-points, spin-polarised): 2.1 min on 16 vCPUs (AMD EPYC).", "Together these used 3.1 vCPU-hours."]}}